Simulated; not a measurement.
{"formula": "Cs5RbF6", "space_group": "C2/m", "property": "Bader charges", "method": {"name": "r²SCAN, with Bader's analysis of the density", "program": "our DFT code", "known_error": "In our tests on over 100 crystals, our DFT code's and VASP's mean charges of an element differed by 0.01 e in the median, and by about 0.3 e at most, in perchlorates, where our DFT code's match a calculation with all the electrons."}, "notes": ["A Bader charge is not an oxidation state: in a salt it's usually smaller, and in an alloy it also counts how the atoms share the space.", "Our own script averages the atoms' charges, and gives any maximum of the density on a bond between two like atoms of a non-metal or metalloid to those atoms.", "The remaining notes are on the crystal's structure and ground state.", "The gap of a halide in r²SCAN is typically 25 to 35% too narrow, by our tests."], "values": {"mean_charges_e": {"Cs": 0.89, "Rb": 0.89, "F": -0.89}, "mean_basin_volumes_Å3": {"Cs": 35.8, "Rb": 27.4, "F": 18.2}}, "structure": {"cell": {"a": 7.291, "b": 12.625, "c": 7.285, "beta": 109.5}, "sites": [["Cs", "2a", 0, 0, 0], ["Cs", "4g", 0, 0.3328, 0], ["Cs", "4h", 0, 0.1666, 0.5], ["Rb", "2d", 0, 0.5, 0.5], ["F", "4i", 0.2604, 0, 0.7447], ["F", "8j", 0.2418, 0.3394, 0.7437]], "relaxed_in": "r²SCAN", "starting_structure": "a calculated one from the Alexandria database"}, "ground_state": {"method": "r²SCAN", "program": "our DFT code", "energy_above_hull_meV_per_atom": 4, "magnetic_order": "none"}, "run_times": {"this_property": ["Our DFT code, r²SCAN single point with Bader charges (12 atoms, 5×5×5 k-mesh): 46 s on 4 vCPUs (Intel Xeon)."]}}